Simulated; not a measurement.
{"reaction": "[Ru(C₂H₇NO)₂(H₂O)₂]³⁺ ⇌ [Ru(C₂H₆NO)(C₂H₇NO)(H₂O)₂]²⁺ + H⁺", "what": "Loss of a proton from Ru(III) with 2 × ethanolamine, at a net charge of +3", "ligand": {"name": "ethanolamine", "as_a_neutral_molecule": "C₂H₇NO", "SMILES_without_its_movable_protons,_and_with_its_donors_numbered": "[NH2:1]CC[O-:2]"}, "about": "An equilibrium in water at 25 °C and infinite dilution, of the sort that decides what wet etches, cleans and polishes dissolve and keep in solution. A complex here has one central atom, and is given in its lowest form found, with whatever number of bound waters that has. Ions and ligands are crossed to fill series, so many of these species would really precipitate, polymerise or react further, or form too slowly to be seen, and none of that is considered.", "series": ["Loss of a proton from M(III) with 2 × ethanolamine, at a net charge of +3", "Loss of a proton from Ru(III) with 2 × L, at a net charge of +3", "Loss of a proton from Ru(III) with n × ethanolamine, at a net charge of +3", "Loss of a proton from Ru(III) with 2 × ethanolamine, at a net charge of q"], "method": {"solvent": "There are two models of the water, both inside a continuum. The fuller one gives each solute 12 explicit outer waters, beyond any that are bound to its centre. The other has no outer waters. The continuum has no hydrogen bonds, and hydrates small or highly charged ions too weakly, so without outer waters a reaction that neutralises charge is often too favourable by many powers of ten.", "structures": "The learned potential OrbMol-v2, with a cheap continuum and corrections from DFT, searched the number of bound waters, the donors, the protons' places, the shape and the conformation. The lowest forms were then relaxed in B3LYP-D4 by PySCF, in C-PCM water with SMD's radii, with def2-SVP on H to F, def2-TZVP on heavier atoms (less the main groups' f functions), and diffuse functions on N, chalcogens and halogens. They were ranked by their free energy in ωB97M-V, the main method, less 8 kJ/mol for each bound water, which is our estimate of its gain from outer waters. The lowest was given outer waters, as were any close second and any likely form with one or two more bound waters, which may last only among outer ones. The lowest of those was then taken, by that method and the potential's vibrations, or by DFT's own where those were in doubt. It's used in every method. The model with no outer waters uses the form from which that cluster was begun, which needn't be its own lowest. Except under its clusters, a species is described below as it is with no outer waters.", "outer_waters": "The learned potential searched about 250 arrangements of the outer waters on that form, and B3LYP-D4 relaxed the whole of the likeliest cluster in which the solute keeps its protons and ligands. Its vibrations are from one-sided differences of DFT's forces, less the potential's estimate of their anharmonic error. A solute X has the chemical potential of X(H₂O)₁₂, less that of (H₂O)₁₂ at a twelfth of the liquid's concentration. One minimum so stands for the liquid's many arrangements. Bound waters may come off as it relaxes, which leaves more than 12 outer ones, and those further ones are subtracted at water's own chemical potential. The solute's conformation isn't searched again among the waters, so it may keep an inner hydrogen bond that they would really open. A free ligand, or an ion with only water's ligands, usually has the mean of two or three independent searches. Any CCSD(T) value with outer waters is ωB97M-V's, plus what CCSD(T) changes in the reaction without them, in which each proton is for this counted as H₃O⁺ less H₂O. There is none if a species has another form among the waters.", "free_energies": "All methods share the terms for nuclear motion: a rigid rotor with B3LYP-D4's unscaled harmonic vibrations, from differences of its forces, with Grimme's free-rotor entropy for modes under about 100 cm⁻¹. Small imaginary wavenumbers, which waters' nearly free turns often give, count as real. The terms include the spin's multiplicity and the symmetry number, which for a complex and its clusters is that of its donors on the nearest ideal polyhedron, halved if it's chiral and its ligand isn't. A linear complex has the whole molecule's, if that is larger. Other forms, conformers and orbital degeneracy aren't counted. Solutes are at 1 mol/L, and water is the pure liquid.", "energies": "Final energies are single points by PySCF, in the def2-TZVPD basis with density fitting, in SMD's continuum of water at 25 °C, with SMD18's radii for Br and I and at least 2 Å for each metal. Elements past Kr have def2's scalar-relativistic core potentials, and there is no other relativity, no spin–orbit coupling and no counterpoise correction. The second continuum is C-PCM, with 1.2 times the van der Waals radii (1.32 Å for H, and at least 2.4 Å for metals) and no surface tensions. The values in a vacuum are on the same structures. There most ions with two or more negative charges don't bind their last electrons, which only the basis holds in. Open shells are unrestricted. Several fillings of the centre's open shell were tried where its levels lie close.", "water": "With outer waters, a water molecule's chemical potential is the step from (H₂O)₁₂ to (H₂O)₁₃, by the means of about 16 searches of each. Without them, it's that of one molecule in the continuum, at 55.34 mol/L.", "protons": "With outer waters, the proton's chemical potential is calculated, as the step from (H₂O)₁₂ to H⁺(H₂O)₁₂. Without them it isn't calculated: its hydration free energy is −1112.5 kJ/mol, which Tissandier and colleagues derived from measurements (as given by Kelly, Cramer and Truhlar, J. Phys. Chem. B 111, 408).", "properties": "Charges, spins and Wiberg's bond orders are of ωB97M-V's orbitals in SMD, in intrinsic atomic orbitals that are built on the free atoms' Hartree–Fock orbitals. The frontier levels are that calculation's too, where the lowest empty one is often a diffuse state, and the dipole is about the centre of mass.", "tests": "Of 464 species that were searched again with twice the starts, 13 came out over 14 kJ/mol lower with outer waters, which is 2.5 powers of ten in a constant, and 13 as much higher. The largest fall was 25 kJ/mol. Of 925 searches of outer waters on ions that had several, 1 ended over 25 kJ/mol above their middle one, or the lower of two. Such a stray is left out, but wouldn't be noticed in a complex with a ligand, which nearly always has only one. In 189 reactions with no outer waters, ωB97M-V/def2-QZVPPD was 2.9 kJ/mol from the main method on average (4.2% of their free energies' mean size). In 189 reactions with no outer waters, ωB97M-V by Psi4 was 0.9 kJ/mol from the main method on average (1.3% of their free energies' mean size).", "runs": "The runs below include those on rival forms, whose warnings needn't apply to the forms that are used."}, "doubts": ["Some of these results are doubtful; see the notes after them."], "results": [{"model": "with 12 outer waters", "equation": "[Ru(C₂H₇NO)₂(H₂O)₂]³⁺ ⇌ [Ru(C₂H₆NO)(C₂H₇NO)(H₂O)₂]²⁺ + H⁺", "known_error": "Against 183 pKa values of complexes and oxoacids that were measured, or follow from measured constants, ωB97M-V's values with 12 outer waters were 1.6 powers of ten off on average (26% of their mean size), with a mean error of −0.3. The other methods' average misses were: PBE0-D3(BJ) 2.2, r²SCAN-D4 2.6, CCSD(T) 2.1 (on 81). Between like-charged cases that differ only in the ion or the ligand, the 1548 changes were off by 55% of their measured mean size, and 90% of the 1221 of a power of ten or more had the right sign. Within one oxidation state, the 563 changes were off by 80% of their measured mean size, and 85% of the 362 of a power of ten or more had the right sign. The check of ωB97M-V, whose marks were 2 powers of ten, 50% and 85%, was missed. For the 15 with this case's charges, the mean error was −0.6, with a standard deviation of 1.4. For the 3 with this ion, the mean error was −2.0. Too few have this ligand to give an error for those.", "scatter": "Independent searches of one solute's outer waters scatter by about 6 kJ/mol, which here is a standard deviation of about 1.4 in the value.", "pKa": {"ωB97M-V": 0.1, "PBE0-D3(BJ)": -0.2, "r²SCAN-D4": -1.4}, "agreement": "The 3 methods differ in sign, and span 1.5. They share the structures and the model of the water, whose errors aren't in that spread."}, {"model": "with no outer waters", "equation": "[Ru(C₂H₇NO)₂(H₂O)₂]³⁺ ⇌ [Ru(C₂H₆NO)(C₂H₇NO)(H₂O)₂]²⁺ + H⁺", "known_error": "Against 184 pKa values of complexes and oxoacids that were measured, or follow from measured constants, ωB97M-V's values with no outer waters were 3.7 powers of ten off on average (61% of their mean size), with a mean error of −1.6. The other methods' average misses were: PBE0-D3(BJ) 3.7, r²SCAN-D4 3.6, LC-ωPBE-D3(BJ) 3.8, CCSD(T) 4.3 (on 98). Between like-charged cases that differ only in the ion or the ligand, the 1583 changes were off by 91% of their measured mean size, and 87% of the 1256 of a power of ten or more had the right sign. Within one oxidation state, the 564 changes were off by 118% of their measured mean size, and 85% of the 363 of a power of ten or more had the right sign. The check of ωB97M-V, whose marks were 2 powers of ten, 50% and 85%, was missed. For the 15 with this case's charges, the mean error was −6.8, with a standard deviation of 3.8. For the 3 with this ion, the mean error was −3.6. Too few have this ligand to give an error for those.", "pKa": {"ωB97M-V": -6.4, "PBE0-D3(BJ)": -4.6, "r²SCAN-D4": -6.9, "LC-ωPBE-D3(BJ)": -2.9}, "agreement": "The 4 methods agree in sign, and span 4.0, or 62% of ωB97M-V's value. They share the structures and the model of the water, whose errors aren't in that spread.", "in_another_continuum": {"ωB97M-V in C-PCM": -11.1}}], "free_energy's_parts_kJ_per_mol": {"ωB97M-V energy in a vacuum": 214.8, "ωB97M-V SMD solvation": 911.6, "the protons' cited hydration": -1112.5, "B3LYP-D4 nuclear motion, with spin and symmetry": -50.5, "total with no outer waters": -36.7, "ωB97M-V change to the model with outer waters": 37.6, "total with 12 outer waters": 0.8}, "species": [{"species": "[Ru(C₂H₇NO)₂(H₂O)₂]³⁺", "spin": "doublet", "spins_tried": ["doublet"], "ωB97M-V_⟨S²⟩": 0.753, "coordination_number": 6, "shape": "octahedral", "opposite_each_other": ["H₂O and alcohol OH of C₂H₇NO", "H₂O and amine N of C₂H₇NO", "alcohol OH of C₂H₇NO and amine N of C₂H₇NO"], "bonds_to_the_centre": [{"donor": "alcohol OH of C₂H₇NO", "B3LYP-D4_lengths_Å": [2.019, 2.131], "ωB97M-V_bond_orders": [0.42, 0.28]}, {"donor": "amine N of C₂H₇NO", "B3LYP-D4_lengths_Å": [2.064, 2.083], "ωB97M-V_bond_orders": [0.51, 0.49]}, {"donor": "H₂O", "B3LYP-D4_lengths_Å": [2.035, 2.09], "ωB97M-V_bond_orders": [0.4, 0.32]}], "ωB97M-V_charges_e": {"Ru": 1.31, "C₂H₇NO, on average": 0.61, "H₂O, on average": 0.24}, "ωB97M-V_spin_on_the_centre": 0.95, "the_ligands'_movable_protons_are_on": {"alcohol O, bound to the centre": 2}, "most_positive_proton": {"on": "O", "ωB97M-V_charge_e": 0.459, "B3LYP-D4_bond_length_Å": 0.974}, "ωB97M-V_levels_eV": {"highest filled": -10.414, "lowest empty": -1.587}, "ωB97M-V_dipole_D": 3.87, "ωB97M-V_SMD_solvation_energy_kJ_per_mol": -1758.6, "B3LYP-D4_zero_point_energy_kJ_per_mol": 675.5, "symmetry_number": 0.5, "searched": {"relaxations by the learned potential": 880, "constitutions ranked by DFT": 91, "forms that DFT began to relax": 26}, "other_forms": [{"form": "[Ru(C₂H₇NO)₂(H₂O)₃]³⁺", "spin": "doublet", "shape": "octahedral", "donors": {"amine N of C₂H₇NO": 2, "alcohol OH of C₂H₇NO": 1, "H₂O": 3}, "the_ligands'_movable_protons_are_on": {"alcohol O": 1, "alcohol O, bound to the centre": 1}, "free_energy_above_it_with_no_outer_waters_kJ_per_mol": {"ωB97M-V": 14.3, "PBE0-D3(BJ)": 11.0, "r²SCAN-D4": 8.8, "LC-ωPBE-D3(BJ)": 17.6}}, {"form": "[Ru(C₂H₆NO)(C₂H₈NO)(H₂O)₃]³⁺", "spin": "doublet", "shape": "octahedral", "donors": {"amine N of C₂H₆NO": 1, "alcohol O of C₂H₆NO": 1, "alcohol OH of C₂H₈NO": 1, "H₂O": 3}, "the_ligands'_movable_protons_are_on": {"amine N": 1, "alcohol O, bound to the centre": 1}, "free_energy_above_it_with_no_outer_waters_kJ_per_mol": {"ωB97M-V": 15.9, "PBE0-D3(BJ)": 10.5, "r²SCAN-D4": 4.2, "LC-ωPBE-D3(BJ)": 20.4}}, {"form": "[Ru(C₂H₇NO)₂(H₂O)₃]³⁺", "spin": "doublet", "shape": "octahedral", "donors": {"amine N of C₂H₇NO": 2, "alcohol OH of C₂H₇NO": 1, "H₂O": 3}, "the_ligands'_movable_protons_are_on": {"alcohol O, bound to the centre": 1, "alcohol O": 1}, "free_energy_above_it_with_no_outer_waters_kJ_per_mol": {"ωB97M-V": 20.6, "PBE0-D3(BJ)": 18.9, "r²SCAN-D4": 18.3, "LC-ωPBE-D3(BJ)": 25.1}}, {"form": "[Ru(C₂H₇NO)₂(H₂O)₄]³⁺", "spin": "doublet", "shape": "octahedral", "donors": {"amine N of C₂H₇NO": 2, "H₂O": 4}, "the_ligands'_movable_protons_are_on": {"alcohol O": 2}, "free_energy_above_it_with_no_outer_waters_kJ_per_mol": {"ωB97M-V": 42.7, "PBE0-D3(BJ)": 39.6, "r²SCAN-D4": 38.3, "LC-ωPBE-D3(BJ)": 51.3}}], "B3LYP-D4_harmonic_wavenumbers_cm⁻¹": "60i 88 96 129 143 162 178 188 202 233 247 276 289 309 329 343 375 402 406 441 459 483 493 533 551 598 610 716 741 802 806 877 877 891 894 984 999 1033 1042 1061 1064 1152 1168 1190 1196 1237 1239 1287 1288 1322 1331 1380 1385 1435 1439 1444 1446 1458 1463 1567 1583 1598 1626 3073 3085 3088 3089 3146 3153 3155 3170 3440 3451 3502 3513 3696 3711 3716 3736 3778 3789", "B3LYP-D4_atoms_Å": "Ru 0.000 0.000 0.000; N -1.047 0.173 1.770; C -0.184 0.808 2.807; C 1.211 0.236 2.702; O 1.622 0.419 1.317; H -1.341 -0.764 2.072; H -1.912 0.713 1.650; H -0.598 0.628 3.809; H -0.174 1.890 2.616; H 1.911 0.772 3.357; H 1.226 -0.839 2.937; N -1.644 -0.484 -1.184; C -2.016 -1.911 -0.952; C -0.753 -2.723 -0.771; O 0.012 -2.004 0.245; H -1.425 -0.337 -2.176; H -2.451 0.117 -0.988; H -2.604 -2.299 -1.795; H -2.627 -1.954 -0.040; H -0.150 -2.772 -1.690; H -0.963 -3.733 -0.397; O -0.173 2.013 -0.244; O 1.231 -0.187 -1.678; H -0.402 2.369 -1.121; H 2.067 0.310 -1.667; H 0.810 -2.473 0.550; H 2.445 -0.070 1.140; H 0.880 -0.133 -2.584; H 0.523 2.577 0.140", "forms_compared_with_outer_waters": {"about": "Each is from its own search, and as DFT left it. Their free energies are by ωB97M-V and the learned potential's vibrations, and are unsure by about 10 kJ/mol. ", "forms": [{"form": "[Ru(C₂H₇NO)₂(H₂O)₂]³⁺", "spin": "doublet", "shape": "octahedral", "donors": {"amine N of C₂H₇NO": 2, "alcohol OH of C₂H₇NO": 2, "H₂O": 2}, "the_ligands'_movable_protons_are_on": {"alcohol O, bound to the centre": 2}, "free_energy_kJ_per_mol": 0}, {"form": "[Ru(C₂H₇NO)₂(H₂O)₃]³⁺", "spin": "doublet", "shape": "octahedral", "donors": {"amine N of C₂H₇NO": 2, "alcohol OH of C₂H₇NO": 1, "H₂O": 3}, "the_ligands'_movable_protons_are_on": {"alcohol O": 1, "alcohol O, bound to the centre": 1}, "free_energy_kJ_per_mol": 37}, {"form": "[Ru(C₂H₇NO)₂(H₂O)₄]³⁺", "spin": "doublet", "shape": "octahedral", "donors": {"amine N of C₂H₇NO": 2, "H₂O": 4}, "the_ligands'_movable_protons_are_on": {"alcohol O": 2}, "free_energy_kJ_per_mol": 38}]}, "its_clusters_with_outer_waters": [{"hydrogen_bonds_given_to_the_outer_waters": 8, "hydrogen_bonds_taken_from_them": 2, "ωB97M-V_charge_on_them_e": 0.68, "B3LYP-D4_bonds_to_the_centre_Å": {"alcohol OH of C₂H₇NO": [2.034, 2.159], "amine N of C₂H₇NO": [2.079, 2.079], "H₂O": [2.022, 2.064]}, "ωB97M-V_chemical_potential_less_that_with_no_outer_waters_kJ_per_mol": -68.3}], "the_first_cluster's_B3LYP-D4_atoms_Å": "Ru 0.000 0.000 0.000; N -0.620 0.279 1.965; C 0.530 0.723 2.797; C 1.760 -0.060 2.393; O 1.927 0.121 0.967; H -0.987 -0.612 2.339; H -1.385 0.957 2.028; H 0.314 0.569 3.865; H 0.687 1.796 2.621; H 2.653 0.314 2.914; H 1.637 -1.134 2.604; N -1.909 -0.192 -0.802; C -2.428 -1.545 -0.470; C -1.296 -2.541 -0.595; O -0.200 -2.015 0.199; H -1.869 -0.082 -1.820; H -2.556 0.541 -0.469; H -3.259 -1.820 -1.136; H -2.799 -1.521 0.564; H -0.958 -2.643 -1.639; H -1.576 -3.527 -0.200; O 0.034 2.015 -0.163; O 0.708 -0.288 -1.918; H -0.525 2.450 -0.886; H 1.689 -0.257 -2.084; H 0.645 -2.612 0.161; H 2.631 -0.503 0.611; H 0.263 0.231 -2.659; H 0.925 2.448 -0.091; O -0.135 5.183 -3.033; H -0.579 5.780 -3.658; H 0.288 5.768 -2.385; O -3.404 2.271 -0.144; H -4.315 2.361 -0.460; H -2.846 2.655 -0.855; O -1.169 -2.485 2.948; H -0.514 -2.663 3.640; H -0.696 -2.650 2.113; O -1.488 2.993 -2.019; H -1.109 3.839 -2.352; H -1.278 2.326 -2.719; O 3.696 -1.457 -0.129; H 4.603 -1.470 0.212; H 3.728 -1.037 -1.029; O 1.873 -3.455 0.067; H 2.631 -2.821 0.011; H 2.016 -3.967 0.878; O 3.326 -0.197 -2.459; H 3.562 -0.570 -3.322; H 3.520 0.777 -2.508; O 1.455 3.109 -4.163; H 0.981 3.880 -3.787; H 2.200 2.937 -3.543; O 3.539 2.485 -2.407; H 4.394 2.926 -2.531; H 3.281 2.647 -1.466; O 2.592 2.676 0.141; H 2.621 1.790 0.567; H 2.899 3.312 0.806; O -1.514 0.001 -5.959; H -0.886 -0.527 -6.478; H -1.884 0.631 -6.598; O -0.410 1.192 -3.746; H 0.293 1.844 -4.010; H -0.774 0.789 -4.570"}, {"species": "[Ru(C₂H₆NO)(C₂H₇NO)(H₂O)₂]²⁺", "spin": "doublet", "spins_tried": ["doublet"], "ωB97M-V_⟨S²⟩": 0.753, "coordination_number": 6, "shape": "octahedral", "opposite_each_other": ["H₂O and alcohol O of C₂H₆NO", "H₂O and amine N of C₂H₇NO", "alcohol OH of C₂H₇NO and amine N of C₂H₆NO"], "bonds_to_the_centre": [{"donor": "alcohol O of C₂H₆NO", "B3LYP-D4_lengths_Å": [1.917], "ωB97M-V_bond_orders": [0.8]}, {"donor": "amine N of C₂H₇NO", "B3LYP-D4_lengths_Å": [2.074], "ωB97M-V_bond_orders": [0.48]}, {"donor": "amine N of C₂H₆NO", "B3LYP-D4_lengths_Å": [2.082], "ωB97M-V_bond_orders": [0.47]}, {"donor": "alcohol OH of C₂H₇NO", "B3LYP-D4_lengths_Å": [2.154], "ωB97M-V_bond_orders": [0.26]}, {"donor": "H₂O", "B3LYP-D4_lengths_Å": [2.133, 2.133], "ωB97M-V_bond_orders": [0.28, 0.26]}], "ωB97M-V_charges_e": {"Ru": 1.21, "C₂H₇NO": 0.52, "C₂H₆NO": -0.1, "H₂O, on average": 0.19}, "ωB97M-V_spin_on_the_centre": 0.84, "the_ligands'_movable_protons_are_on": {"alcohol O, bound to the centre": 1}, "most_positive_proton": {"on": "O", "ωB97M-V_charge_e": 0.445, "B3LYP-D4_bond_length_Å": 0.971}, "ωB97M-V_levels_eV": {"highest filled": -9.289, "lowest empty": -0.576}, "ωB97M-V_dipole_D": 9.02, "ωB97M-V_SMD_solvation_energy_kJ_per_mol": -847.0, "B3LYP-D4_zero_point_energy_kJ_per_mol": 642.7, "symmetry_number": 0.5, "searched": {"relaxations by the learned potential": 180, "constitutions ranked by DFT": 29, "forms that DFT began to relax": 9}, "other_forms": [{"form": "[Ru(C₂H₆NO)(C₂H₇NO)(H₂O)₃]²⁺", "spin": "doublet", "shape": "octahedral", "donors": {"amine N of C₂H₆NO": 1, "alcohol O of C₂H₆NO": 1, "amine N of C₂H₇NO": 1, "H₂O": 3}, "the_ligands'_movable_protons_are_on": {"alcohol O": 1}, "free_energy_above_it_with_no_outer_waters_kJ_per_mol": {"ωB97M-V": 26.3, "PBE0-D3(BJ)": 24.6, "r²SCAN-D4": 22.8, "LC-ωPBE-D3(BJ)": 30.3}}], "B3LYP-D4_harmonic_wavenumbers_cm⁻¹": "81 104 124 138 147 156 163 167 197 207 235 287 302 308 348 371 375 388 434 480 487 501 554 571 614 636 685 730 751 776 876 888 891 900 996 1020 1026 1033 1054 1060 1130 1160 1166 1185 1272 1273 1312 1317 1350 1355 1374 1399 1418 1445 1448 1450 1455 1580 1586 1590 1627 3002 3070 3076 3083 3087 3134 3139 3161 3449 3453 3516 3518 3727 3729 3733 3801 3808", "B3LYP-D4_atoms_Å": "Ru 0.000 0.000 0.000; N 1.492 -0.780 -1.211; C 2.105 -1.963 -0.546; C 2.284 -1.656 0.926; O 1.020 -1.193 1.476; H 2.203 -0.056 -1.367; H 1.147 -1.043 -2.140; H 1.423 -2.813 -0.681; H 3.073 -2.209 -1.009; H 2.995 -0.832 1.080; H 2.623 -2.538 1.486; N -0.995 1.023 -1.515; C -1.791 0.014 -2.275; C -2.271 -1.023 -1.273; O -1.159 -1.446 -0.489; H -1.623 1.730 -1.117; H -0.372 1.532 -2.149; H -1.118 -0.455 -3.009; H -2.624 0.493 -2.810; H -2.706 -1.896 -1.787; H -3.049 -0.589 -0.616; O 1.336 1.588 0.493; O -1.429 0.779 1.379; H -1.191 0.671 2.315; H 1.922 1.453 1.257; H 0.476 -1.956 1.737; H -1.703 1.706 1.279; H 0.957 2.478 0.586", "its_clusters_with_outer_waters": [{"hydrogen_bonds_given_to_the_outer_waters": 8, "hydrogen_bonds_taken_from_them": 2, "ωB97M-V_charge_on_them_e": 0.43, "B3LYP-D4_bonds_to_the_centre_Å": {"alcohol O of C₂H₆NO": [1.951], "amine N of C₂H₇NO": [2.076], "amine N of C₂H₆NO": [2.084], "alcohol OH of C₂H₇NO": [2.138], "H₂O": [2.085, 2.11]}, "ωB97M-V_chemical_potential_less_that_with_no_outer_waters_kJ_per_mol": -37.8}], "the_first_cluster's_B3LYP-D4_atoms_Å": "Ru 0.000 0.000 0.000; N 1.472 -0.483 -1.383; C 1.926 -1.877 -1.135; C 2.121 -2.072 0.358; O 0.959 -1.592 1.056; H 2.259 0.180 -1.291; H 1.146 -0.394 -2.349; H 1.147 -2.555 -1.511; H 2.863 -2.081 -1.675; H 2.985 -1.488 0.714; H 2.287 -3.131 0.598; N -0.854 1.519 -1.144; C -1.627 0.873 -2.237; C -2.259 -0.386 -1.671; O -1.268 -1.128 -0.961; H -1.471 2.095 -0.562; H -0.151 2.158 -1.538; H -0.920 0.615 -3.039; H -2.385 1.559 -2.646; H -2.678 -1.011 -2.477; H -3.085 -0.120 -0.986; O 1.388 1.183 1.011; O -1.413 0.397 1.517; H -1.144 0.057 2.413; H 1.595 0.913 1.950; H 0.392 -2.318 1.451; H -1.717 1.348 1.585; H 1.276 2.166 0.970; O 1.840 0.334 3.489; H 0.982 -0.103 3.699; H 1.947 1.029 4.156; O -4.844 1.811 0.668; H -5.616 2.116 1.167; H -4.682 0.888 0.977; O -2.608 -2.995 0.427; H -3.268 -2.394 0.828; H -2.063 -2.374 -0.129; O -0.682 -3.179 2.295; H -0.449 -4.100 2.561; H -1.450 -3.227 1.664; O -0.633 -0.868 3.729; H -0.687 -1.782 3.351; H -1.184 -0.864 4.526; O 1.407 3.197 -2.081; H 2.226 2.649 -1.993; H 1.585 3.839 -2.784; O 4.078 3.209 0.760; H 3.160 3.547 0.844; H 4.232 2.705 1.573; O 3.556 1.631 -1.434; H 4.335 1.574 -2.007; H 3.845 2.138 -0.634; O 1.336 3.818 0.567; H 1.259 3.769 -0.419; H 0.662 4.444 0.871; O -2.391 2.830 1.281; H -3.335 2.583 1.109; H -2.408 3.464 2.014; O -0.014 -5.744 3.037; H -0.263 -5.946 3.954; H 0.942 -5.909 3.004; O -3.994 -0.713 1.504; H -4.222 -0.841 2.438; H -3.071 -0.373 1.513"}], "notes_on_the_results": {"doubts": ["[Ru(C₂H₇NO)₂(H₂O)₂]³⁺: In a cluster with outer waters: It has an imaginary wavenumber of 134i cm⁻¹, which was counted as real, so it may not be a minimum."]}, "run_times": ["a search by a learned potential (OrbMol-v2, with a cheap continuum), with single points by B3LYP-D4 in C-PCM water in PySCF, 2 runs (35 atoms): 880 to 1,140 s each on 16 vCPUs (AMD EPYC, Intel Xeon).", "relaxation of the likeliest forms by B3LYP-D4 in C-PCM water, in PySCF, 5 runs (32 to 35 atoms): 1,431 to 2,447 s each on 16 vCPUs (AMD EPYC).", "a search by a learned potential (OrbMol-v2, with a cheap continuum), with single points and forces by B3LYP-D4 in C-PCM water in PySCF, 3 runs (34 to 38 atoms): 1,158 to 4,140 s each on 16 vCPUs (AMD EPYC).", "a search by a learned potential (OrbMol-v2, with a cheap continuum), with single points by B3LYP-D4 in C-PCM water in PySCF (3 atoms): 18 s on 8 vCPUs (AMD EPYC).", "relaxation of the likeliest forms by B3LYP-D4 in C-PCM water, in PySCF (3 atoms): 17 s on 4 vCPUs (AMD EPYC).", "vibrations by B3LYP-D4 in C-PCM water, in PySCF (3 atoms): 5 s on 4 vCPUs (AMD EPYC).", "def2-TZVPD single points in PySCF, in four functionals in SMD water, and in ωB97M-V also in C-PCM and a vacuum, 4 runs (3 to 29 atoms): 11 to 1,645 s each on 4 vCPUs (AMD EPYC).", "def2-TZVPD single points in PySCF, in four functionals in SMD water, and in ωB97M-V also in C-PCM and a vacuum, 12 runs (31 to 35 atoms): 837 to 2,133 s each on 8 vCPUs (AMD EPYC, Intel Xeon).", "vibrations by B3LYP-D4 in C-PCM water, in PySCF, 2 runs (28 to 29 atoms): 1,133 to 1,552 s each on 16 vCPUs (AMD EPYC, Intel Xeon).", "vibrations by B3LYP-D4 in C-PCM water, in PySCF, 5 runs (31 to 35 atoms): 783 to 1,159 s each on 32 vCPUs (AMD EPYC).", "a search of outer waters by a learned potential (OrbMol-v2, with a cheap continuum), 4 runs (64 to 71 atoms): 900 to 1,590 s each on 32 vCPUs (AMD EPYC, Intel Xeon).", "relaxation with outer waters by B3LYP-D4 in C-PCM water, in PySCF, 4 runs (64 to 71 atoms): 1,292 to 2,870 s each on 32 vCPUs (AMD EPYC).", "def2-TZVPD single points in PySCF, in three functionals in SMD water, 4 runs (64 to 71 atoms): 1,226 to 1,930 s each on 32 vCPUs (AMD EPYC, Intel Xeon).", "vibrations with outer waters by B3LYP-D4 in C-PCM water, in PySCF, 10 runs (64 to 65 atoms): 1,670 to 3,013 s each on 32 vCPUs (AMD EPYC, Intel Xeon)."]}